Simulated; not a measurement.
{"formula": "C12H6N18ORb2", "space_group": "C2/c", "property": "relaxed structure and formation energy", "method": {"name": "r²SCAN+rVV10", "program": "dft", "known_error": "On molecular and organic crystals with hydrogen in our tests, none with a Hubbard U, it put 14 formation energies 0.1 eV per atom below their measured enthalpies, and made volumes 5% too small, on average. Its competing phases and elements may have used any of our builds. Put on one zero, their energies agreed within 0.13 meV per atom in nine of ten, but about one magnetic run in fifty ended in another state."}, "notes": ["A learned potential took the relaxation's first steps, and DFT finished it. No distortion of lower symmetry was looked for, except any that an order of spins or orbitals brings, so the crystal may be unstable against one.", "The hull is built from a list of measured and predicted phases of these elements, in the same method. Most of those were relaxed by a learned potential and then loosely by DFT, which in a few left the potential's cell as it was.", "An organic compound can lie far above the hull and still keep, since its bonds change only over high barriers.", "The groups are judged by their atoms' distances, and leave out bonds to metals.", "A label such as C1 counts that element's sites, in the structure's order.", "The formation energy is relative to bcc Rb, graphite, O₂ molecules, N₂ molecules and H₂ molecules.", "Our list of phases has no other structure of this formula, so none was compared.", "The gap in r²SCAN+rVV10 is typically 20 to 30% too narrow, by our tests."], "structure": {"cell": {"a": 19.989, "b": 5.003, "c": 21.23, "beta": 110.49}, "sites": [["Rb", "8f", 0.0928, 0.1686, 0.2175], ["C", "8f", 0.0206, 0.2833, 0.4528], ["C", "8f", 0.1222, 0.0703, 0.881], ["C", "8f", 0.1393, 0.3385, 0.5159], ["C", "8f", 0.2115, 0.102, 0.6135], ["C", "8f", 0.2289, 0.3646, 0.7949], ["C", "8f", 0.2382, 0.0577, 0.426], ["O", "4e", 0, 0.53, 0.25], ["N", "8f", 0.0378, 0.2021, 0.0643], ["N", "8f", 0.0639, 0.0567, 0.8426], ["N", "8f", 0.0819, 0.3973, 0.465], ["N", "8f", 0.1469, 0.1451, 0.5623], ["N", "8f", 0.1791, 0.3206, 0.747], ["N", "8f", 0.185, 0.1008, 0.9274], ["N", "8f", 0.1984, 0.4848, 0.5226], ["N", "8f", 0.2123, 0.0996, 0.1537], ["N", "8f", 0.2314, 0.2454, 0.3801], ["H", "8f", 0.0253, 0.3481, 0.7863], ["H", "8f", 0.1043, 0.0204, 0.5604], ["H", "8f", 0.1938, 0.365, 0.9873]], "relaxed_in": "r²SCAN+rVV10", "before_relaxation": {"source": "a measured one from the Crystallography Open Database", "space_group": "C2/c", "cell": {"a": 20.074, "b": 5.122, "c": 21.68, "beta": 111.66}, "sites": [["Rb", "8f", 0.0937, 0.1457, 0.2169], ["C", "8f", 0.0204, 0.279, 0.4516], ["C", "8f", 0.1221, 0.0766, 0.8794], ["C", "8f", 0.1387, 0.3462, 0.5144], ["C", "8f", 0.2112, 0.1222, 0.6125], ["C", "8f", 0.2279, 0.3925, 0.7964], ["C", "8f", 0.2384, 0.0508, 0.4263], ["O", "4e", 0, 0.4984, 0.25], ["N", "8f", 0.0352, 0.1867, 0.0641], ["N", "8f", 0.0652, 0.0657, 0.8402], ["N", "8f", 0.0812, 0.4036, 0.4634], ["N", "8f", 0.1464, 0.1613, 0.5605], ["N", "8f", 0.1782, 0.3464, 0.7499], ["N", "8f", 0.1861, 0.1059, 0.928], ["N", "8f", 0.1978, 0.4891, 0.5217], ["N", "8f", 0.211, 0.0719, 0.1522], ["N", "8f", 0.2314, 0.2301, 0.3804], ["H", "8f", 0.0235, 0.3764, 0.7866], ["H", "8f", 0.1052, 0.05, 0.559], ["H", "8f", 0.1922, 0.372, 0.9883]]}}, "values": {"formation_energy_eV_per_atom": -0.118, "energy_above_hull_meV_per_atom": 141, "cohesive_energy_eV_per_atom": 5.18, "band_gap_eV": 3.82, "gap_is_direct": true, "least_direct_gap_eV": 3.82, "density_g_per_cm3": 1.97, "volume_Å3_per_atom": 12.75, "magnetic_order": "none", "covalent_groups_of_non_metals_per_formula_unit": {"C6H2N9": 2, "H2O": 1}, "dimensions_of_bonding": 3, "is_polar": false, "nearest_neighbours_Å": {"O–H": 0.97, "N–H": 1.04, "C–N": 1.17, "Rb–O": 2.84}, "neighbours": {"Rb": "1 O at 2.84 Å and 7 N (6 at 2.93 to 3.15 and 1 at 3.61 Å) [1 more N at 4.12 Å]", "C1, C2 and C5": "2 N at 1.17 to 1.31 Å (172 to 175° apart)", "C3, C4 and C6": "3 N at 1.30 to 1.38 Å", "O": "2 H at 0.97 Å (103° apart) and 2 Rb at 2.84 Å (Rb–O–Rb 101°)", "N1": "1 C at 1.17 Å and 1 Rb at 3.05 Å", "N2 and N5": "1 C at 1.17 Å and 2 Rb at 2.93 to 3.15 Å", "N3 and N6": "2 C at 1.29 to 1.34 Å (119 to 124° apart)", "N4 and N7": "1 H at 1.04 Å and 2 C at 1.35 to 1.38 Å (C–N–C 121 to 122°)", "N8": "2 C at 1.31 and 1.32 Å (117° apart) and 1 Rb at 3.15 Å", "N9": "2 C at 1.32 and 1.34 Å (118° apart) and 1 Rb at 3.61 Å", "H1": "1 O at 0.97 Å, facing 1 N at 1.87 Å (O–H···N 168°)", "H2 and H3": "1 N at 1.04 Å, facing 1 N at 1.76 to 1.80 Å (N–H···N 175 to 179°)"}, "shortest_distances_of_other_pairs_Å": {"Rb–C": 3.52}, "lowest_mixture_of_other_formulas": [{"formula": "C3H6N6", "space_group": "P2_1/c", "share_of_atoms": 0.385, "formation_energy_eV_per_atom": -0.23}, {"formula": "N2", "space_group": "P4_2/mnm", "share_of_atoms": 0.205, "formation_energy_eV_per_atom": -0.047, "structure_is_from": "the Materials Project"}, {"formula": "RbC2N3", "space_group": "P2_1/c", "share_of_atoms": 0.154, "formation_energy_eV_per_atom": -0.279, "structure_is_from": "the Materials Project"}, {"formula": "C", "share_of_atoms": 0.154}, {"formula": "RbCON", "space_group": "R-3c", "share_of_atoms": 0.103, "formation_energy_eV_per_atom": -1.151, "structure_is_from": "our own calculations"}], "energy_above_that_mixture_meV_per_atom": 141}, "measured": ["Measured at an unlisted temperature: a = 20.074 Å, b = 5.122 Å, c = 21.680 Å and β = 111.66° (Juergens et al., Zeitschrift für anorganische und allgemeine Chemie 630, 35, 2004; COD 1536303). The relaxed volume is 4.0% smaller. In the measured cell, the relaxed fractional coordinates put every atom within 0.17 Å of its measured place.", "Measured: volume 13.28 Å³/atom (diffraction)."], "notes_on_the_results": {"notes": ["No moments survive from a start with parallel spins.", "The band gap is direct, at a point near k = (0.5, 0, 0). The valence bands are as high at Γ, to within 0.01 eV. Here k is in the reciprocal axes of the conventional cell."]}, "run_times": {"relaxation_and_ground_state": ["The learned potential PET-MAD, first guess at the structure, which DFT may not use (78 atoms): 29 s on 4 vCPUs (AMD EPYC).", "r²SCAN+rVV10 single point, 2 runs (78 atoms): 17 s (12 k-points, spin-polarised) and 24 s (48 k-points) on 16 vCPUs (AMD EPYC).", "r²SCAN+rVV10 relaxation (78 atoms, 12 k-points, 9 steps): 30 s on 16 vCPUs (AMD EPYC).", "r²SCAN+rVV10 single point with band energies, 3 runs (78 atoms, 12 k-points): from 32 s (bands at 30 k-points) to 35 s (bands at 41 k-points) on 16 vCPUs (AMD EPYC), summing to 1.7 min.", "Together these used 48 vCPU-minutes."]}}